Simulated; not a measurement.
{"formula": "CuScS2", "space_group": "P2/m", "property": "electronic permittivity and Born charges", "method": {"name": "HSE06 perturbation theory, with the ions held, on the structure from r²SCAN", "program": "dft", "known_error": "In our tests of HSE06 on 19 crystals without moments, the electronic permittivity was typically 2% from the measured one, and at worst 35% too low."}, "notes": ["The indices and the reflectance, at normal incidence, hold well below the gap and above the vibrations, and the polarisability is by Clausius and Mossotti's relation. A single permittivity is a mean over directions, and the single index and the reflectance follow from the mean electronic permittivity. The principal indices are listed lowest first, and the birefringence is their spread.", "Tensors have x along a and y in the plane of a and b, and a Born tensor is that of the atom at its site's listed position, with a row for each direction of the field. An element's sites are numbered in the structure's order.", "The structure's stability wasn't tested in HSE06.", "The remaining notes are on the crystal's structure and ground state.", "r²SCAN puts Cu's and Ag's filled d levels too high, so such a compound's gap is typically 0.6 to 1.1 eV too narrow, and can close."], "caution": "Some of these results are doubtful; see the notes after them.", "values": {"electronic_permittivity": 7.6, "refractive_index": 2.76, "principal_refractive_indices": [2.714, 2.764, 2.793], "birefringence": 0.079, "reflectance_below_the_gap": 0.219, "electronic_polarisability_Å3_per_formula_unit": 11.9, "electronic_permittivity_tensor": [[7.47, 0, 0.13], [0, 7.8, 0], [0.13, 0, 7.53]], "born_charges_e": [{"site": "Cu", "mean": 0.69, "tensor": [[0.74, 0, -0.05], [0, 0.7, 0], [-0.06, 0, 0.63]]}, {"site": "Sc1", "mean": 4.24, "tensor": [[2.79, 0, -0.27], [0, 4.57, 0], [0.47, 0, 5.37]]}, {"site": "Sc2", "mean": 3.44, "tensor": [[2.9, 0, 0.31], [0, 4.12, 0], [-0.33, 0, 3.3]]}, {"site": "S1", "mean": -2.27, "tensor": [[-2.05, 0, 0.19], [0, -2.13, 0], [0.38, 0, -2.63]]}, {"site": "S2", "mean": -2.26, "tensor": [[-1.54, 0, -0.16], [0, -2.91, 0], [-0.39, 0, -2.33]]}]}, "structure": {"cell": {"a": 6.049, "b": 3.728, "c": 6.44, "beta": 90.01}, "sites": [["Cu", "2m", 0.3839, 0, 0.3239], ["Sc", "1a", 0, 0, 0], ["Sc", "1f", 0, 0.5, 0.5], ["S", "2m", 0.238, 0, 0.667], ["S", "2n", 0.2416, 0.5, 0.165]], "relaxed_in": "r²SCAN", "starting_structure": "a calculated one from the Alexandria database"}, "ground_state": {"method": "r²SCAN", "program": "dft", "energy_above_hull_meV_per_atom": 0, "magnetic_order": "none"}, "notes_on_the_results": {"notes": ["Those differ slightly, which adds to the error of any difference between the runs, and can by itself fail a check.", "The field's first k-mesh was too coarse, so HSE06's response is from a finer one.", "Where the gap without exact exchange is narrow or closed, as it is here, HSE06's electronic permittivity can be far off."]}, "run_times": {"this_property": ["HSE06 single point (8 atoms, 54 k-points): 17 s on 16 vCPUs (Intel Xeon).", "HSE06 DFPT permittivity and Born charges with their ground state (8 atoms, 54 k-points): 14 min on 16 vCPUs (Intel Xeon).", "r²SCAN DFPT permittivity and Born charges with their ground state (8 atoms, 54 k-points): 18 s on 16 vCPUs (AMD EPYC).", "r²SCAN DFPT permittivity and Born charges with their ground state (8 atoms, 168 k-points, further k-points of its own for the field's response): 55 s on 16 vCPUs (Intel Xeon).", "HSE06 DFPT permittivity and Born charges with their ground state (8 atoms, 216 k-points, further k-points of its own for the field's response): 3.0 min on 32 vCPUs (Intel Xeon).", "Together these used 5.7 vCPU-hours."]}}